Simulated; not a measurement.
{"formula": "Cu2HfSe3", "space_group": "P2_1/m", "property": "refractive index and optical absorption", "method": {"name": "r²SCAN+rVV10 by independent particles, moved to HSE06's gap, without excitons, local fields, phonons or spin–orbit coupling", "program": "dft", "known_error": "In our tests on 54 crystals with direct gaps over 1.2 eV, it missed the refractive index measured below the gap by 3% on average, while Abbe numbers were about a quarter too high, and absorption near the edge was often only half the measured."}, "notes": ["Local fields would lower the index and the absorption most for light polarised perpendicular to its layers. In our tests on four layered semiconductors, that index less the one within the layers was 0.2 to 0.6 too high, so a large birefringence may be half the real one, and a small one many times too small or of the wrong sign.", "The onsets share the error of HSE06's gap. In our tests on nine compounds of Cu with an early transition metal, HSE06 was usually too wide, by 0.3 eV on average, and in two such oxides of Ag it was within 0.25.", "Coordinates of k are in the reciprocal axes of the conventional cell.", "The remaining notes are on the crystal's structure and ground state.", "r²SCAN+rVV10 puts Cu's and Ag's filled d levels too high, so such a compound's gap is typically 0.6 to 1.1 eV too narrow, and can close."], "structure": {"cell": {"a": 7.028, "b": 3.747, "c": 9.978, "beta": 101.55}, "sites": [["Cu", "2e", 0.0574, 0.25, 0.4256], ["Cu", "2e", 0.5827, 0.25, 0.0827], ["Hf", "2e", 0.243, 0.25, 0.7073], ["Se", "2e", 0.5869, 0.25, 0.8355], ["Se", "2e", 0.7216, 0.25, 0.491], ["Se", "2e", 0.9357, 0.25, 0.1762]], "relaxed_in": "r²SCAN+rVV10", "starting_structure": "a calculated one from the Alexandria database"}, "values": {"refractive_index_at_long_wavelengths": 2.99, "electronic_permittivity": 8.96, "refractive_index_at_589_nm": 3.18, "refractive_index_at_589_nm_by_polarisation": {"along b": 2.86, "at 37° from a": 3.08, "at 49° from c": 3.66}, "birefringence_at_long_wavelengths": 0.489, "birefringence_at_589_nm": 0.8, "abbe_number": null, "onset_of_direct_absorption_at_1_per_μm_eV": 1.16, "onset_above_band_gap_eV": 0.05, "onset_of_direct_absorption_at_10_per_μm_eV": 1.98, "direct_absorption_at_589_nm_per_μm": 13, "efficiency_of_an_ideal_solar_cell_0.5_μm_thick_by_direct_absorption_percent": 28.4}, "ground_state": {"method": "r²SCAN+rVV10", "program": "dft", "energy_above_hull_meV_per_atom": 44, "magnetic_order": "none"}, "notes_on_the_results": {"notes": ["Every transition is moved up by 0.56 eV, which makes the least direct gap 1.15 eV, as in HSE06. The band gap in HSE06 is 1.11 eV, and without phonons nothing is absorbed between the two.", "The transition across r²SCAN+rVV10's least direct gap, at a point near k = (0.26, 0, −0.41), is weak: its Kane energy 2|p|²/m is 0.07 eV, as a mean over polarisations. The first transition at that point whose mean Kane energy is 1 eV or more lies 0.73 eV higher.", "Some polarisation reaches 1 per μm at 1.15 eV, and at 2.02 eV all of them do, a spread of 0.87 eV. The first polarisation lies along b and the last at 16° from a, 90° apart. In between, the strongest absorption falls back to 1.2 per μm, at 1.60 eV.", "Up to 8 eV, the mean ε₂, smoothed by 0.1 eV, has peaks of 1.5 at 1.3 eV, 3.7 at 2.1 eV, 10 at 4.2 eV and 8.0 at 7.2 eV.", "Light of 589 nm lies above the direct gap, so the index there is the real part of a complex one, which we haven't tested and which can change fast with the wavelength. The mean index doesn't rise from 656 nm to 486, where it is 3.50 and 3.27, so it has no Abbe number.", "Sunlight (AM1.5G) offers 44.0 mA/cm² above the band gap of 1.11 eV, of which a film 500 nm thick on a mirror, with no reflection at its front, absorbs 37.8. With only the radiative loss of a perfect absorber with that gap, a film's efficiency would be 28.4%.", "The remaining notes are on the crystal's structure and ground state.", "The crystal lies 44 meV per atom above another structure of this formula, one built by analogy with a form of Cu₂HfTe₃, in space group C2/m."]}, "run_times": {"this_property": ["HSE06 single point with band energies (12 atoms, 70 k-points, bands at 6 k-points): 39 s on 16 vCPUs (AMD EPYC).", "r²SCAN+rVV10 single point with independent-particle optics (12 atoms, 120 k-points, 171 bands, k·p interpolation between the k-points): 2.1 min on 4 vCPUs (AMD EPYC).", "r²SCAN+rVV10 single point with independent-particle optics (12 atoms, 120 k-points, 1 k-point for the optics, 28 empty bands): 25 s on 16 vCPUs (AMD EPYC).", "Together these used 26 vCPU-minutes."]}}